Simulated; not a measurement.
{"formula": "Cd4SeS3", "space_group": "R3m", "property": "point defect", "of": {"defect": "Nd on Cd's site", "site": ["Cd", "3a", 0, 0, 0.4964]}, "method": {"name": "r²SCAN+rVV10 supercell at one k-point, searched from several starting structures in PBEsol, corrected for its size, and set against HSE06's band edges, with the 4f electrons of Nd held in the core, as many as Nd³⁺ has", "program": "VASP 6.6.1, with our DFT code for the band edges and the permittivity, and pydefect 0.10.1 for the correction", "known_error": "This sort of defect wasn't checked systematically, but donors' levels deeper than 0.1 eV were 0.4 eV from measured ones on average, and anion vacancies' 0.6 eV; any level at which the 4f shell of Nd gains or loses an electron is missing, and so is any charge that needs one; formation energies were 0.5 eV off for Schottky and Frenkel pairs, nearly all in halides, and a like calculation of neutral oxygen vacancies was 0.8 eV off."}, "notes": ["Only the nearest neighbours are listed, so longer bonds may be left out.", "The remaining notes are on the crystal's structure and ground state.", "The gap in r²SCAN+rVV10 is typically 20 to 30% too narrow, by our tests."], "caution": "Some of these results are doubtful; see the notes after them.", "values": {"host_band_gap_eV": 1.71, "stable_charges": [1, 0], "transition_levels": [{"charges": "+1/0", "above_valence_band_eV": 1.69, "below_conduction_band_eV": 0.02, "kind": "shallow donor"}], "formation_energy_with_fermi_level_at_valence_band_top_eV": {"+1": -0.21, "0": 1.48}, "formation_energy_with_fermi_level_in_mid_gap_eV": 0.65, "growth_for_these_energies": {"favours_the_defect": "most", "chemical_potentials_from_elements_at_0_K_eV": {"Nd": -3.69, "Cd": 0.0}, "in_equilibrium_with": ["the phases into which the crystal would decompose, in its place", "elemental Cd", "solid CdSe from the Materials Project", "solid Nd₂S₃ from the Materials Project"]}}, "structure": {"cell": {"a": 4.179, "c": 40.993}, "sites": [["Cd", "3a", 0, 0, 0], ["Cd", "3a", 0, 0, 0.2447], ["Cd", "3a", 0, 0, 0.4964], ["Cd", "3a", 0, 0, 0.7481], ["Se", "3a", 0, 0, 0.3091], ["S", "3a", 0, 0, 0.0617], ["S", "3a", 0, 0, 0.5582], ["S", "3a", 0, 0, 0.8099]], "relaxed_in": "r²SCAN+rVV10", "starting_structure": "a calculated one from the Alexandria database"}, "ground_state": {"method": "r²SCAN+rVV10", "program": "our DFT code", "energy_above_hull_meV_per_atom": 7, "magnetic_order": "none"}, "notes_on_the_results": {"notes": ["Charges from +1 to −1 were calculated, in a supercell of 56 atoms whose images lie 11.1 Å apart. There, at one mean-value k-point, away from Γ, VASP relaxed ten defect structures with PBEsol, and then, with r²SCAN+rVV10, the best at each charge that the defect held. A relaxation stops, often at its first step in the second functional, once it is predicted to gain under 4 meV more in the first or 8 meV in the second, and that gain is counted. One that runs out of steps may have up to 50 meV left. The size correction (after Kumagai and Oba) uses a static permittivity of 9.2. Of three sites it is on the one that is lowest at a charge of +1, by 0.01 and 0.34 eV in PBEsol. Its other charges were started only there, and on another site its levels may differ. Of the four sites that Cd has, only three were calculated.", "Aligned by the mean electrostatic potential, HSE06's valence-band top lies 0.31 eV below r²SCAN+rVV10's, and its conduction-band bottom 0.26 eV above r²SCAN+rVV10's, whose gap is 1.15 eV with the supercell's settings. Unless it is said below, a deep level stays put while those edges move, so its depth changes by that edge's shift.", "The level (+1/0) is shallow: no deeper state of its electron was found by a search that began in PBEsol, and a hydrogen-like model with a calculated band mass of 0.15 free-electron masses binds it by roughly 0.024 eV.", "At a charge of +1, it has 4 S at 2.69 Å, where Cd had 4 S at 2.54 Å.", "These energies put the crystal 7 meV per atom above its competing phases of other formulas, which is within the functional's error, so it is taken as level with them, which narrows the chemical potentials' range or fixes them.", "The 4f electrons of Nd are held in the core, so any band edge, level or trapping that they would bring is left out. At a charge of −1 the extra electrons spread widely from each of the search's usual starting structures that settled in PBEsol, whose conduction band lies too low. So four distorted starting structures were relaxed again at a k-point where that band lies 0.64 eV higher. None gave a settled structure with those electrons localised in the gap. A DX centre isn't ruled out.", "With the Fermi level less than 0.21 eV above the valence-band top its energy is below zero, so it would form until it had pushed the Fermi level back.", "The remaining notes are on the crystal's structure and ground state.", "Another structure of this formula, one from Alexandria in space group Pmn2_1, lies 5 meV per atom below the crystal."]}, "run_times": {"this_property": ["Our DFT code, r²SCAN single point, 2 runs (8 atoms): 6 s (64 k-points) and 13 s (196 k-points) on 4 vCPUs (AMD EPYC).", "Our DFT code, r²SCAN single point with band energies, 3 runs (8 atoms): from 8 s (64 k-points, bands at 7 k-points) to 15 s (64 k-points, bands at 41 k-points) on 4 vCPUs (AMD EPYC), summing to 33 s.", "Our DFT code, HSE06 single point (8 atoms, 100 k-points): 40 s on 16 vCPUs (AMD EPYC).", "Our DFT code, r²SCAN DFPT Γ-point phonons, permittivity and Born charges with their ground state (8 atoms, 128 k-points, 432-point k-mesh for the density and further k-points of its own for the field's response): 83 s on 16 vCPUs (AMD EPYC).", "pydefect, finite-size charge corrections, 9 runs: 2 to 3 s each on 4 vCPUs (AMD EPYC), summing to 19 s.", "Its runs, timed or not, include those on the perfect crystal, and any on an element, but not those behind its hull of competing phases."]}}